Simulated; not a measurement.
{"formula": "Ti10VBi5", "space_group": "I422", "property": "orbital make-up of the electronic states", "method": {"name": "r²SCAN, with Löwdin's projections of the states", "program": "our DFT code", "known_error": "In our tests on 61 crystals, our DFT code and VASP agreed within 0.05 eV on a centre and 1 point on a share nine times in ten, but another choice of orbitals often changes a share by 10 to 60% of itself, and typically moves a centre by 0.1 eV, or by 0.3 for an early metal's d and 0.7 for a metal's p."}, "notes": ["Our DFT code projects the states on free atoms' orbitals, made orthogonal by Löwdin's method, and our own script averages over energy, so counts and shares are approximate.", "A shell's centre is the mean energy of the middle 80% of its filled states, over all its element's atoms, and its marks are the means around their 10% and 90% points. Its count includes its share of the bonds, so a formally empty shell has one too.", "Energies are from the Fermi level, and states are counted down to −17 eV. A shell may have gaps between its marks, so its centre is a mean and needn't be a level. Weight in a distant band can pull a mark far out, and the centre too.", "Densities of states are of both spins, and are converged to about 5%, except beside narrow peaks and in dips. Those at the Fermi level are averaged over about 0.1 eV, so beside a steep edge they take in its tail.", "The rest of the states lies in shells that aren't named, such as most elements' outer s, or in no orbital, as between the atoms. Most metals' empty p shells aren't projected on, so their neighbours' counts and shares take in part of that weight.", "These states are calculated without spin–orbit coupling, which would split Bi 6p.", "The remaining notes are on the crystal's structure and ground state.", "r²SCAN can give a metal moments that are too large, or that the real one lacks, and can choose the wrong order."], "structure": {"cell": {"a": 10.73, "c": 5.403}, "sites": [["Ti", "4c", 0, 0.5, 0], ["Ti", "16k", 0.074, 0.2189, 0.226], ["V", "2a", 0, 0, 0], ["Bi", "2b", 0, 0, 0.5], ["Bi", "8j", 0.1644, 0.6644, 0.25]], "relaxed_in": "r²SCAN", "starting_structure": "a calculated one, made by putting other elements into a structure from the Materials Project or the Crystallography Open Database and relaxing it with the learned potential PET-OMat"}, "values": {"filled_shells": {"Ti 3d": {"electrons_per_atom": 3.0, "centre_eV": -1.37, "lower_mark_eV": -4.0, "upper_mark_eV": -0.3}, "V 3d": {"electrons_per_atom": 3.9, "centre_eV": -1.55, "lower_mark_eV": -3.4, "upper_mark_eV": -0.6}, "Bi 6s": {"electrons_per_atom": 1.6, "centre_eV": -12.0, "lower_mark_eV": -12.6, "upper_mark_eV": -9.9}, "Bi 6p": {"electrons_per_atom": 3.8, "centre_eV": -3.79, "lower_mark_eV": -5.5, "upper_mark_eV": -2.1}}, "states_at_the_fermi_level_per_eV_per_atom": 0.73, "mean_states_per_eV_per_atom_in_ranges_from_the_fermi_level": {"−1.5 to 0 eV": 1.02, "−0.3 to 0 eV": 0.8, "0 to 0.3 eV": 0.83, "0 to 1.5 eV": 1.11}, "shares_at_the_fermi_level_percent": {"Ti 3d": 85, "V 3d": 5, "Bi 6p": 3, "the rest": 7}, "states_at_the_fermi_level_per_eV_per_atom_of_its_element": {"Ti 3d": 1.0, "V 3d": 0.57, "Bi 6s": 0.006, "Bi 6p": 0.071}}, "ground_state": {"method": "r²SCAN", "program": "our DFT code", "energy_above_hull_meV_per_atom": 49, "magnetic_order": "antiferromagnetic"}, "notes_on_the_results": {"notes": ["Within 1.5 eV of the Fermi level the density of states, per eV and atom and averaged over about 0.1 eV, is highest (1.47) at +0.90 eV. Within 1.5 eV of the Fermi level it is lowest (0.73) at the Fermi level."]}, "run_times": {"this_property": ["Our DFT code, r²SCAN single point with density of states (32 atoms, 100 k-points, 567-point k-mesh for the density of states, spin-polarised): 20 min on 16 vCPUs (AMD EPYC)."]}}